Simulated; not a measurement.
{"formula": "LiBiCu2F8", "space_group": "I422", "property": "relaxed structure and formation energy", "method": {"name": "r²SCAN+U (U = 3 eV on Cu)", "program": "dft", "known_error": "On oxides, oxysalts and halides of mono- and divalent Cu in our tests, each left out of the fit of its elements' energies, it missed measured formation enthalpies by 0.02 eV per atom on average. Its competing phases and elements may have used any of our builds. Put on one zero, their energies agreed within 0.13 meV per atom in nine of ten, but about one magnetic run in fifty ended in another state."}, "notes": ["A learned potential took the relaxation's first steps, and DFT finished it. No distortion of lower symmetry was looked for, except any that an order of spins or orbitals brings, so the crystal may be unstable against one.", "The values with spin–orbit coupling rest on a further run, with no atom moved and the spins started along c. All the others leave it out. In our tests on four compounds of Pb, formation energies lay 0.12 eV per atom below measured enthalpies on average without the coupling, and 0.03 below with it.", "The hull is built from a list of measured and predicted phases of these elements, in the same method. Most of those were relaxed by a learned potential and then loosely by DFT, which in a few left the potential's cell as it was.", "The energies of the metals with a U, and of O₂, F₂ and Cl₂, each have a shift that is fitted to measured formation enthalpies.", "The formation energy is relative to bcc Li, rhombohedral Bi, Cu's fitted energy and F₂'s fitted energy.", "Our list of phases has no other structure of this formula, so none was compared.", "Its gap is called direct or indirect in the zone of the magnetic cell, which is twice as large as the crystal's primitive cell and folds its bands.", "In our tests on five chlorides and bromides, the gap in r²SCAN with a U was up to 1.5 eV too narrow. We have tested no fluoride, whose gap may be several eV too narrow.", "r²SCAN+U can choose the wrong magnetic order, or give one to a crystal that really has none.", "Where Cu is beyond divalent, the gap and the moments can be false: r²SCAN with a U gave both to LaCuO₃, whose films are paramagnetic metals (Wang et al., arXiv:2504.07369, 2025)."], "caution": "Some of these results are doubtful; see the notes after them.", "structure": {"cell": {"a": 5.32, "c": 10.34}, "sites": [["Li", "2a", 0, 0, 0], ["Bi", "2b", 0, 0, 0.5], ["Cu", "4d", 0, 0.5, 0.25], ["F", "16k", 0.1785, 0.3139, 0.8772]], "relaxed_in": "r²SCAN+U (U = 3 eV on Cu)", "before_relaxation": {"source": "a calculated one, made by putting other elements into a structure from the Materials Project or the Crystallography Open Database and relaxing it with the learned potential PET-OMat", "space_group": "I422", "cell": {"a": 5.421, "c": 10.383}, "sites": [["Li", "2a", 0, 0, 0], ["Bi", "2b", 0, 0, 0.5], ["Cu", "4d", 0, 0.5, 0.25], ["F", "16k", 0.1782, 0.3175, 0.8784]]}}, "values": {"formation_energy_eV_per_atom": -2.315, "energy_above_hull_meV_per_atom": 31, "band_gap_eV": 3.14, "gap_is_direct": false, "least_direct_gap_eV": 3.23, "density_g_per_cm3": 5.62, "volume_Å3_per_atom": 12.19, "magnetic_order": "antiferromagnetic", "kind_of_order_is_decided_in_this_method": true, "net_moment_μB_per_formula_unit": 0.0, "formation_energy_with_spin_orbit_eV_per_atom": -2.264, "band_gap_with_spin_orbit_eV": 3.05, "dimensions_of_bonding": 3, "is_polar": false, "nearest_neighbours_Å": {"Cu–F": 1.9, "Li–F": 2.3, "Bi–F": 2.35}, "neighbours": {"Li": "8 F at 2.30 Å", "Bi": "8 F at 2.35 Å", "Cu": "8 F (4 at 1.90 and 4 at 2.73 Å) [CuF₄ square]", "F": "2 Cu at 1.90 and 2.73 Å, 1 Li at 2.30 Å and 1 Bi at 2.35 Å"}, "shortest_distances_of_other_pairs_Å": {"Li–Cu": 3.71, "Bi–Cu": 3.71, "Li–Bi": 3.76, "Cu–Cu": 3.76}, "lowest_mixture_of_other_formulas": [{"formula": "CuF2", "space_group": "P2_1/c", "share_of_atoms": 0.5, "formation_energy_eV_per_atom": -1.878, "structure_is_from": "the Materials Project"}, {"formula": "LiBiF4", "space_group": "I4_1/a", "share_of_atoms": 0.5, "formation_energy_eV_per_atom": -2.814, "structure_is_from": "the Materials Project"}], "energy_above_that_mixture_meV_per_atom": 31}, "notes_on_the_results": {"notes": ["Through its 8 F, Li shares edges with 4 Bi and 8 Cu. Through its 8 F, Bi shares edges with 4 Li and 8 Cu. Through its 8 F, Cu shares edges with 4 Li, 4 Bi and 4 Cu.", "Occupations of the d shells' natural orbitals, out of 1 for each spin, with U = 3 eV on Cu: Cu, majority 1.00 × 2, 0.99 × 3 and minority 1.00 × 2, 0.99, 0.98, 0.23.", "The electrons with a U may settle in several states, and this is the lowest that a search found in this cell."]}, "run_times": {"relaxation_and_ground_state": ["r²SCAN+U single point, 14 runs: from 8 s (12 atoms, 75 k-points, light settings) to 40 s (24 atoms, 54 k-points, spin-polarised, light settings) on 4 vCPUs (Intel Xeon), summing to 4.6 min.", "r²SCAN+U single point, 2 runs (24 atoms, 64 k-points, spin-polarised, light settings): 11 to 15 s each on 16 vCPUs (Intel Xeon).", "r²SCAN+U search for the lowest filling of the orbitals, 2 runs (spin-polarised, light settings): 16 s (24 atoms, 8 k-points) and 51 s (12 atoms, 16 k-points) on 4 vCPUs (Intel Xeon).", "r²SCAN+U relaxation, 2 runs (12 atoms, 75 k-points, spin-polarised, 5 steps): 27 to 28 s each on 4 vCPUs (Intel Xeon).", "r²SCAN+U relaxation, 3 runs (spin-polarised, 2 steps): from 15 s (12 atoms, 245 k-points) to 24 s (24 atoms, 128 k-points) on 16 vCPUs (Intel Xeon), summing to 62 s.", "r²SCAN+U single point with band energies, 2 runs (24 atoms, 128 k-points, spin-polarised): 45 s (bands at 43 k-points) and 45 s (bands at 27 k-points) on 16 vCPUs (Intel Xeon).", "r²SCAN+U single point with band energies (24 atoms, 18 k-points, bands at 13 k-points, spin-polarised): 22 s on 4 vCPUs (Intel Xeon).", "r²SCAN+U+SOC single point with band energies (24 atoms, 18 k-points, bands at 13 k-points): 44 s on 16 vCPUs (Intel Xeon).", "Together these used 87 vCPU-minutes."]}}